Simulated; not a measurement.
{"formula": "MnPtS4", "space_group": "C2/m", "property": "magnetocrystalline anisotropy and orbital moments", "method": {"name": "r²SCAN with spin–orbit coupling, in the projected form, by second variation", "program": "dft", "known_error": "On insulators with first-row d³ or high-spin d⁵ ions in our tests, it missed the measured anisotropy by up to 0.35 meV per magnetic atom. On eight of those in the DFT code, second variation missed by up to 0.13 meV, which was half of that crystal's measured value, and gave the wrong sign for one with a tiny anisotropy. r²SCAN has no unique form for spins that can tilt. On 60 random magnets with small cells, in the DFT code but with older PAW data and coarser k-meshes, the spin–orbit part in its multicollinear form, which we trust less, differed from the projected form's by a median of 21%, and had the other sign for 6. In the projected form, second variation came within 10% of self-consistent runs for 56 of the 58 of those that had both."}, "notes": ["With so heavy an element, second variation can be a third off a self-consistent result.", "The anisotropy is for 0 K, and includes the dipolar energy. We haven't tested the orbital moments against measurements.", "An element's sites are numbered as they come in the structure.", "The remaining notes are on the crystal's structure and ground state.", "Without a U, the gap in r²SCAN+rVV10 of a compound with moments on an open d shell can be several times too narrow.", "r²SCAN+rVV10 can choose the wrong magnetic order, or give one to a crystal that really has none."], "values": {"anisotropy_constant_MJ_per_m3": 0.23, "anisotropy_energy_meV_per_magnetic_atom": 0.16, "easy_axis": "b", "hard_axis": "[0.23 0 1]", "direction_is_clear_of_the_known_error": false, "orbital_moments_μB": {"spins along b": {"Mn": 0.002}, "spins along a": {"Mn": -0.004}}}, "structure": {"cell": {"a": 12.449, "b": 3.458, "c": 5.957, "beta": 118.3}, "sites": [["Mn", "2a", 0, 0, 0], ["Pt", "2d", 0, 0.5, 0.5], ["S", "4i", 0.117, 0, 0.4457], ["S", "4i", 0.3829, 0, 0.0453]], "relaxed_in": "r²SCAN+rVV10", "starting_structure": "a calculated one from the Alexandria database"}, "ground_state": {"method": "r²SCAN+rVV10", "program": "dft", "energy_above_hull_meV_per_atom": 28, "magnetic_order": "antiferromagnetic"}, "notes_on_the_results": {"notes": ["In the calculated order, spins are parallel out to 3.46 Å, and opposed in all of the Mn–Mn pairs at 5.96 Å and in all at 6.46 Å. The real crystal's pattern can be another.", "Spin–orbit coupling is added to the collinear state by second variation. In r²SCAN the spin moments within atomic spheres are Mn ±3.03, S1 ±0.07, S2 ±0.10 μB. Without spin–orbit coupling, and on a rough k-mesh, the gap is about 0.7 eV.", "The easiest direction comes out as b. Spins along a cost 0.162 meV per magnetic atom more, and along [0.23 0 1], the hardest, 0.209. The barrier between the first two is K = 0.231 MJ/m³, to within about 0.001 from the k-points and their smearing. In our tests on insulators semilocal functionals have missed by as much as this K, so which direction is easiest is in some doubt.", "In meV per magnetic atom, the energy along a less that along b is made of +0.118 from spin–orbit coupling in second variation and +0.045 from the dipolar fields between the atoms (without a sample's shape). Half the change in each element's spin–orbit energy is Mn −0.037, Pt +0.136, S +0.013. That splits what two elements cause together equally between them, and would add up to the first part if second order were exact.", "Orbital moments are means over a site's atoms, projected on orthogonalised (Löwdin) atomic orbitals, in second variation, and positive where parallel to the atom's spin.", "The dipolar part is summed over the spin density of the run without spin–orbit coupling. It leaves out each atom's field on itself, taking an atom to be all the points that lie nearest to it. With touching spheres as the atoms, it would be +0.043 meV per magnetic atom, in place of +0.045.", "In its projected form, r²SCAN sees the spin density only along the direction that is being tested, so a tilt of the spins away from that direction has no exchange field.", "The finest k-mesh has 800 points, with a smearing of 0.05 eV. The directions are compared by their free energies at that smearing. The PAW data and the cutoff, of 627 eV, are the defaults of the DFT code."]}, "run_times": {"this_property": ["r²SCAN single point (12 atoms, 100 k-points, spin-polarised): 39 s on 4 vCPUs (Intel Xeon).", "NumPy and SciPy, dipolar sum over the spin density: 13 s on 4 vCPUs (Intel Xeon).", "r²SCAN single point with force-theorem magnetic anisotropy, continued from the converged state, 2 runs (12 atoms, 100 k-points, spin-polarised): 81 s and 4.5 min (800-point k-mesh for the non-self-consistent bands) on 4 vCPUs (Intel Xeon).", "Together these used 27 vCPU-minutes."]}}